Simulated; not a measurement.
{"formula": "YNiCuAl", "space_group": "R3m", "property": "orbital make-up of the electronic states", "method": {"name": "r²SCAN, with Löwdin's projections of the states", "program": "our DFT code", "known_error": "In our tests on 61 crystals, our DFT code and VASP agreed within 0.05 eV on a centre and 1 point on a share nine times in ten, but another choice of orbitals often changes a share by 10 to 60% of itself, and typically moves a centre by 0.1 eV, or by 0.3 for an early metal's d and 0.7 for a metal's p."}, "notes": ["Our DFT code projects the states on free atoms' orbitals, made orthogonal by Löwdin's method, and our own script averages over energy, so counts and shares are approximate.", "A shell's centre is the mean energy of the middle 80% of its filled states, over all its element's atoms, and its marks are the means around their 10% and 90% points. Its count includes its share of the bonds, so a formally empty shell has one too.", "Energies are from the Fermi level, and states are counted down to −12 eV, or −17 for Y 4d and Al 3p. A shell may have gaps between its marks, so its centre is a mean and needn't be a level. Weight in a distant band can pull a mark far out, and the centre too.", "Densities of states are of both spins, and are converged to about 5%, except beside narrow peaks and in dips. Those at the Fermi level are averaged over about 0.1 eV, so beside a steep edge they take in its tail.", "The rest of the states lies in shells that aren't named, such as most elements' outer s, or in no orbital, as between the atoms. Most metals' empty p shells aren't projected on, so their neighbours' counts and shares take in part of that weight.", "The d shell of Y is wide enough to take in part of the neighbours' states, so its weight in the filled states and at the Fermi level can be too high."], "structure": {"cell": {"a": 4.182, "c": 13.626}, "sites": [["Y", "3a", 0, 0, 0], ["Ni", "3a", 0, 0, 0.2002], ["Cu", "3a", 0, 0, 0.7973], ["Al", "3a", 0, 0, 0.5085]], "relaxed_in": "r²SCAN", "starting_structure": "a calculated one from the Alexandria database"}, "values": {"filled_shells": {"Y 4d": {"electrons_per_atom": 2.1, "centre_eV": -2.41, "lower_mark_eV": -5.6, "upper_mark_eV": -0.3}, "Ni 3d": {"electrons_per_atom": 8.9, "centre_eV": -1.93, "lower_mark_eV": -3.2, "upper_mark_eV": -1.1}, "Cu 3d": {"electrons_per_atom": 9.7, "centre_eV": -3.62, "lower_mark_eV": -4.3, "upper_mark_eV": -2.4}, "Al 3p": {"electrons_per_atom": 2.6, "centre_eV": -2.89, "lower_mark_eV": -5.5, "upper_mark_eV": -0.5}}, "states_at_the_fermi_level_per_eV_per_atom": 0.56, "mean_states_per_eV_per_atom_in_ranges_from_the_fermi_level": {"−1.5 to 0 eV": 0.6, "−0.3 to 0 eV": 0.51, "0 to 0.3 eV": 0.6, "0 to 1.5 eV": 0.56}, "shares_at_the_fermi_level_percent": {"Y 4d": 32, "Al 3p": 26, "Ni 3d": 22, "Cu 3d": 4, "the rest": 16}, "states_at_the_fermi_level_per_eV_per_atom_of_its_element": {"Y 4d": 0.71, "Ni 3d": 0.49, "Cu 3d": 0.097, "Al 3p": 0.57}}, "ground_state": {"method": "r²SCAN", "program": "our DFT code", "energy_above_hull_meV_per_atom": 30, "magnetic_order": "none"}, "notes_on_the_results": {"notes": ["Within 1.5 eV of the Fermi level the density of states, per eV and atom and averaged over about 0.1 eV, is highest (1.07) at the lower end of that range. Within 1.5 eV of the Fermi level it is lowest (0.43) at the upper end of that range."]}, "run_times": {"this_property": ["Our DFT code, r²SCAN single point with density of states (4 atoms, 10×10×10 k-mesh, 19×19×19 k-mesh for the density of states): 58 s on 4 vCPUs (AMD EPYC)."]}}